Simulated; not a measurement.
{"formula": "GdMoC2", "space_group": "Pnma", "property": "relaxed structure and formation energy", "method": {"name": "r²SCAN", "program": "dft", "known_error": "On alloys and other crystals with few anions or none in our tests, it missed measured formation enthalpies by 0.05 eV per atom and volumes by 1.5% on average. Its competing phases and elements may have used any of our builds. Put on one zero, their energies agreed within 0.13 meV per atom in nine of ten, but about one magnetic run in fifty ended in another state."}, "notes": ["A learned potential took the relaxation's first steps, and DFT finished it. No distortion of lower symmetry was looked for, except any that an order of spins or orbitals brings, so the crystal may be unstable against one.", "The hull is built from a list of measured and predicted phases of these elements, in the same method. Most of those were relaxed by a learned potential and then loosely by DFT, which in a few left the potential's cell as it was.", "In our tests the cohesive energies of 22 transition metals missed by 0.4 eV per atom on average, and a compound carries its elements' errors in proportion.", "The states at the Fermi level are averaged over about 0.1 eV.", "A label such as C1 counts that element's sites, in the structure's order.", "Our list of phases has no other structure of this formula, so none was compared.", "r²SCAN can choose the wrong magnetic order in a metal."], "caution": "Some of these results are doubtful; see the notes after them.", "values": {"formation_energy_eV_per_atom": -0.302, "energy_above_hull_meV_per_atom": 31, "cohesive_energy_eV_per_atom": 6.52, "band_gap_eV": 0.0, "states_at_fermi_level_per_eV_per_atom": 0.32, "unenhanced_sommerfeld_coefficient_mJ_per_K2_per_mol_of_atoms": 0.75, "density_g_per_cm3": 8.68, "volume_Å3_per_atom": 13.27, "magnetic_order": "antiferromagnetic", "kind_of_order_is_decided_in_this_method": false, "net_moment_μB_per_formula_unit": 0.0, "dimensions_of_bonding": 3, "is_polar": false, "nearest_neighbours_Å": {"Mo–C": 2.06, "Gd–C": 2.47}, "neighbours": {"Gd": "7 C at 2.47 to 2.68 Å, 7 Mo at 3.21 to 3.40 Å and 6 Gd (2 at 3.44, 2 at 3.58 and 2 at 3.74 Å)", "Mo": "5 C at 2.06 to 2.27 Å, 2 Mo at 3.12 Å and 7 Gd at 3.21 to 3.40 Å [MoC₅ trigonal bipyramid]", "C1": "2 Mo at 2.06 and 2.11 Å (180° apart) and 4 Gd (2 at 2.51 and 2 at 2.57 Å)", "C2": "3 Mo (2 at 2.09 and 1 at 2.27 Å) and 3 Gd (1 at 2.47 and 2 at 2.68 Å)"}, "lowest_mixture_of_other_formulas": [{"formula": "Gd2Mo2C3", "space_group": "C2/m", "share_of_atoms": 0.438, "formation_energy_eV_per_atom": -0.376, "structure_is_from": "the Materials Project"}, {"formula": "GdC2", "space_group": "Immm", "share_of_atoms": 0.281, "formation_energy_eV_per_atom": -0.339, "structure_is_from": "our own calculations"}, {"formula": "GdMo4C4", "space_group": "I4/m", "share_of_atoms": 0.281, "formation_energy_eV_per_atom": -0.259, "structure_is_by_analogy": true}], "energy_above_that_mixture_meV_per_atom": 31}, "structure": {"cell": {"a": 5.732, "b": 3.438, "c": 10.771}, "sites": [["Gd", "4c", 0.0861, 0.25, 0.1383], ["Mo", "4c", 0.4052, 0.25, 0.8904], ["C", "4c", 0.157, 0.25, 0.7519], ["C", "4c", 0.2161, 0.25, 0.4795]], "relaxed_in": "r²SCAN", "before_relaxation": {"source": "a calculated one from the Materials Project", "space_group": "Pnma", "cell": {"a": 5.727, "b": 3.443, "c": 10.82}, "sites": [["Gd", "4c", 0.0851, 0.25, 0.1385], ["Mo", "4c", 0.4064, 0.25, 0.8913], ["C", "4c", 0.1586, 0.25, 0.7521], ["C", "4c", 0.2186, 0.25, 0.4813]]}}, "notes_on_the_results": {"notes": ["Through its 7 C, Gd shares faces with 2 Gd, edges with 4 Gd and 7 Mo, and corners with 4 Gd and 3 Mo. Through its 5 C, Mo shares edges with 7 Gd and 2 Mo, and corners with 3 Gd and 4 Mo (Mo–C–Mo 111 to 180°).", "The formation energy is relative to ferromagnetic hcp Gd, bcc Mo and graphite.", "The relaxed crystal is itself among the listed phases, one from the Materials Project, and the Materials Project or the COD lists a sample in its space group.", "The magnetic order is undecided, since the lowest states are too close to rank with confidence."]}, "run_times": {"relaxation_and_ground_state": ["r²SCAN single point (16 atoms, 60 k-points, spin-polarised): 23 s on 4 vCPUs (AMD EPYC).", "r²SCAN single point, 15 runs (spin-polarised): from 11 s (16 atoms, 216 k-points, light settings) to 59 s (16 atoms, 448 k-points) on 16 vCPUs (AMD EPYC), summing to 6.4 min.", "r²SCAN relaxation, 3 runs (16 atoms, spin-polarised): from 28 s (210 k-points, 8 steps) to 78 s (448 k-points, 4 steps) on 16 vCPUs (AMD EPYC), summing to 2.5 min.", "r²SCAN single point with band energies (16 atoms, 448 k-points, bands at 323 k-points, spin-polarised): 56 s on 16 vCPUs (AMD EPYC).", "Together these used 2.7 vCPU-hours."]}}